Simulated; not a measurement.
{"formula": "NaBiO3", "space_group": "R-3", "property": "the gap's shift by zero-point motion and by warming, and its slope", "method": {"name": "the gap with temperature, starting from the crystal as relaxed in r²SCAN", "program": "VASP 6.6.1; our DFT code; the learned potential PET-OMAD; the learned potential PET-MAD", "settings": {"functional": "r2SCAN"}, "run_in": "r²SCAN", "by_quantity": ["band gap: r²SCAN's gap plus its shift to 300 K, by r²SCAN's harmonic phonons, and in part a learned potential's expansion of a structure that it relaxed and DFT didn't", "slope of the gap with temperature, zero-point shift of the gap: r²SCAN's harmonic phonons, and in part a learned potential's expansion of a structure that it relaxed and DFT didn't"], "in_general": "Second-order perturbation theory (Allen, Heine and Cardona, non-adiabatic) shifts the ground state's band edges by PBEsol's or r²SCAN's harmonic phonons, corrected for long polar waves. Thermal expansion comes from a learned potential, which relaxes the crystal itself, and its effect from the ground state's method. Anharmonicity, spin–orbit coupling and excitons are omitted. PBE's zero-point shifts mostly lie within 25% of measured ones (Miglio and others, 2020), and slopes are usually too gentle. A run that names no functional takes r²SCAN where the tool allows that for the crystal, and otherwise PBEsol. In our tests on 15 crystals, r²SCAN's zero-point shifts were 40% over measured ones at the median. PBEsol's shifts are ABINIT's or Quantum ESPRESSO 7.5's, with our own pseudopotentials. r²SCAN's are VASP's, from displaced supercells. Our scripts join the sums and work out α, the expansion, supercells' force constants and, outside ABINIT, the longest waves."}, "caution": "Some of these results are doubtful; see the notes after them.", "values": {"zero-point_shift_of_the_gap_with_r²SCAN's_phonons_in_meV": -479, "shift_of_the_gap_at_300_K_from_the_static_crystal's_with_r²SCAN's_phonons_in_meV": -662, "change_of_the_gap_with_temperature_near_300_K_with_r²SCAN's_phonons_in_meV/K": -1.028, "change_of_the_gap_with_temperature_near_300_K_at_a_fixed_lattice_with_r²SCAN's_phonons_in_meV/K": -0.842, "zero-point_shift_of_the_gap_at_a_fixed_lattice_with_r²SCAN's_phonons_in_meV": -431, "shift_of_the_gap_at_300_K_at_a_fixed_lattice_with_r²SCAN's_phonons_in_meV": -581, "band_gap_at_300_K_with_r²SCAN's_phonons_in_eV": 1.06, "Fröhlich_coupling_α_of_the_more_strongly_coupled_carrier_with_r²SCAN's_phonons": 6.6}, "structure": {"cell": {"a": 5.586, "c": 15.893}, "sites": [["Na", "6c", 0, 0, 0.1388], ["Bi", "6c", 0, 0, 0.3433], ["O", "18f", 0.0169, 0.3869, 0.9254]], "relaxed_in": "r²SCAN", "starting_structure": "a measured one from the Crystallography Open Database"}, "notes_on_the_results": {"notes": ["The gap with temperature, by the non-adiabatic theory of Allen, Heine and Cardona in VASP, with r²SCAN's electrons and harmonic phonons in the ground state's own cell. Between the ground state's band edges this calculation has a gap of 1.69 eV.", "At a fixed lattice, zero-point motion moves the valence edge (at a point near k = (0.55, −0.37, 0.37)) by +317 meV and the conduction edge (at Γ) by −114, and so the gap by −431. At 300 K these are +427, −154 and −581 meV.", "For comparison, the long-range field of polar phonons alone would bind a hole by 371 meV (α = 6.6, with ⟨√m⟩² = 8.1 electron masses), and an electron by 82 meV (α = 1.5, with ⟨√m⟩² = 0.4 electron masses). That is Fröhlich's αħω, with ε∞ = 4.0, ε₀ = 9.6 and a mean polar phonon of 57 meV. The Born charges and ε∞ are by perturbation theory in our DFT code, with r²SCAN.", "The phonons' mean energy is 38 meV. The atoms' root mean square displacements along one axis at 0 and 300 K are, in pm: O 5.9 and 9.9; Na 6.5 and 11.6; Bi 3.0 and 8.0.", "The thermal expansion is by the quasi-harmonic approximation to first order, in the learned potential PET-OMAD, on a structure that the potential relaxed and DFT didn't. Put on the ground state's own cell, it changes the volume by +0.89% at 0 K and +1.69% at 300 K, by which temperature it has changed a by +0.58% and c by +0.52%. In r²SCAN that moves the gap by −47 and −81 meV, with a slope of −0.186 meV/K near 300 K. A second learned potential, PET-MAD, gives its own expansion, likewise of a structure that it relaxed, by which the gap in r²SCAN moves by −42 and −66 meV, with a slope of −0.144 meV/K. Such potentials' expansions are typically 10 to 20% off measurement, and they often err on which axis expands more.", "In all, the gap lies −479 meV from the static crystal's at 0 K, and −662 meV at 300 K. Near 300 K it changes by −1.028 meV/K: −0.842 by vibrations and −0.186 by expansion. With r²SCAN's static gap of 1.72 eV, that leaves 1.06 eV at 300 K.", "The phonons were calculated in one supercell, of 80 atoms and with one wave vector for its electrons, and interpolated to a mesh of 14×14×14, with a correction for longer polar waves. Halving that mesh moves the shifts at 0 and 300 K by 17 and 10 meV, and the slope by 0.05 meV/K. Another valley lies close to the valence edge, and may shift differently. A hole couples so strongly that it may well trap itself, which this theory leaves out. The sum's broadening, of 20 meV, makes the polar phonons' part of the slope a tenth or two too steep. The valence edge's shift was taken 0.10 Å⁻¹ from it, at the nearest point that the sums' meshes hold, which makes it less sure. Spin–orbit coupling is left out, which with Bi can change an edge and its shift."], "on_the_method": {"caveats": ["Another valley lies close to the valence edge, and may shift differently. A hole couples so strongly that it may well trap itself, which this theory leaves out.", "A second learned potential, PET-MAD, gives its own expansion, likewise of a structure that it relaxed, by which the gap in r²SCAN moves by −42 and −66 meV, with a slope of −0.144 meV/K. Such potentials' expansions are typically 10 to 20% off measurement, and they often err on which axis expands more."]}}, "run_times": {"this_calculation": ["Our DFT code, r²SCAN single point, 8 runs (10 atoms): from 6 s (100 k-points) to 10 s (320 k-points) on 4 vCPUs (Intel Xeon), summing to 72 s.", "Our DFT code, r²SCAN DFPT permittivity and Born charges with their ground state (10 atoms, 100 k-points, 100-point k-mesh for the density and further k-points of its own for the field's response): 8 s on 16 vCPUs (AMD EPYC).", "The learned potential PET-OMAD, relaxation, and quasi-harmonic phonons in supercells (10-atom unit cell): 39 s on 4 vCPUs (Intel Xeon).", "Our DFT code, r²SCAN single point with band energies, 10 runs (10 atoms, 4×4×4 k-mesh): from 6 s (bands at 1 k-point) to 8 s (bands at 45 k-points) on 4 vCPUs (Intel Xeon), summing to 70 s.", "The learned potential PET-MAD, relaxation, and quasi-harmonic phonons in supercells (10-atom unit cell): 52 s on 4 vCPUs (Intel Xeon)."]}}